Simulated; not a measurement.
{"formula": "Rh2CuSn4", "space_group": "R-3m", "property": "electric field gradients and quadrupole couplings", "method": {"name": "r²SCAN", "program": "dft", "known_error": "In our tests on 74 crystals, 83 quadrupole couplings of various elements lay typically 10% from the measured ones, and within 25% four times in five, though small ones can be far off."}, "notes": ["The gradients are for atoms at rest. Vzz is the tensor's principal value of largest size. A coupling is the size of eQVzz/h, for the isotope's tabulated quadrupole moment Q (Stone, IAEA, INDC(NDS)-0833, 2021). A site's number counts its element's sites in the structure's order.", "Spin–orbit coupling is left out, which can move the gradients at and beside Sn. In our tests it moved some heavy elements' by next to nothing, and Bi's in Bi₂Se₃ by over half."], "caution": "Some of these results are doubtful; see the notes after them.", "structure": {"cell": {"a": 4.205, "c": 27.419}, "sites": [["Rh", "6c", 0, 0, 0.095], ["Cu", "3a", 0, 0, 0], ["Sn", "6c", 0, 0, 0.1993], ["Sn", "6c", 0, 0, 0.382]], "relaxed_in": "r²SCAN", "starting_structure": "a calculated one from the Open Quantum Materials Database"}, "values": {"sites": {"Rh": {"Vzz_1e21_V_per_m2": -4.51, "asymmetry": 0.0}, "Cu": {"Vzz_1e21_V_per_m2": -7.03, "asymmetry": 0.0, "Vzz_axis": "along c (towards a neighbouring Rh)", "isotope": "63Cu", "quadrupole_coupling_size_MHz": 37.4, "highest_NQR_line_MHz": 18.7}, "Sn1": {"Vzz_1e21_V_per_m2": 1.95, "asymmetry": 0.0}, "Sn2": {"Vzz_1e21_V_per_m2": 12.8, "asymmetry": 0.0}}}, "ground_state": {"method": "r²SCAN", "program": "dft", "energy_above_hull_meV_per_atom": 61, "magnetic_order": "none"}, "notes_on_the_results": {"notes": ["By Löwdin's projections, Cu's d orbitals hold 9.71 electrons, and dxy + dx²−y² − (dxz + dyz)/2 − dz² is +0.01, with z along the axis of Vzz. These counts move charge from anions to cations, so they compare only between sites with like neighbours, and to about 0.03 electron. A positive imbalance makes Vzz more positive, but uneven p orbitals, which aren't counted, often outweigh it.", "At Rh, Sn1 and Sn2, a coarser mesh of k-points may change the gradient by up to a quarter, or by 0.04 × 10²¹ V/m² where it is small."]}, "run_times": {"this_property": ["r²SCAN single point with electric field gradients (7 atoms, 3,267 k-points): 11 s on 16 vCPUs (AMD EPYC).", "r²SCAN single point with electric field gradients (7 atoms, 1,350 k-points): 23 s on 4 vCPUs (AMD EPYC).", "r²SCAN single point (7 atoms, 722 k-points): 23 s on 4 vCPUs (AMD EPYC).", "Together these used 6.0 vCPU-minutes."]}}